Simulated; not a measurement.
{"formula": "Sr8In3", "space_group": "P-1", "property": "relaxed structure and formation energy", "method": {"name": "r²SCAN", "program": "dft", "known_error": "On alloys and other crystals with few anions or none in our tests, it missed measured formation enthalpies by 0.05 eV per atom and volumes by 1.5% on average. Its competing phases and elements may have used any of our builds. Put on one zero, their energies agreed within 0.13 meV per atom in nine of ten, but about one magnetic run in fifty ended in another state."}, "notes": ["A learned potential took the relaxation's first steps, and DFT finished it. No distortion of lower symmetry was looked for, except any that an order of spins or orbitals brings, so the crystal may be unstable against one.", "The hull is built from a list of measured and predicted phases of these elements, in the same method. Most of those were relaxed by a learned potential and then loosely by DFT, which in a few left the potential's cell as it was.", "The states at the Fermi level are averaged over about 0.1 eV.", "A label such as Sr1 counts that element's sites, in the structure's order.", "The formation energy is relative to fcc Sr (ferromagnetic in r²SCAN, unlike the real metal; the moments lower that metal by about 8 meV per Sr atom) and tetragonal In."], "caution": "Some of these results are doubtful; see the notes after them.", "structure": {"cell": {"a": 10.285, "b": 10.329, "c": 10.41, "alpha": 98.99, "beta": 101.01, "gamma": 119.85}, "sites": [["Sr", "2i", 0.0324, 0.7002, 0.1478], ["Sr", "2i", 0.0477, 0.7139, 0.7964], ["Sr", "2i", 0.1713, 0.1208, 0.3888], ["Sr", "2i", 0.2015, 0.4929, 0.6102], ["Sr", "2i", 0.275, 0.1512, 0.8003], ["Sr", "2i", 0.3775, 0.4012, 0.1499], ["Sr", "2i", 0.4178, 0.7665, 0.3955], ["Sr", "2i", 0.4654, 0.0617, 0.1706], ["In", "1a", 0, 0, 0], ["In", "1h", 0.5, 0.5, 0.5], ["In", "2i", 0.1773, 0.8406, 0.5278], ["In", "2i", 0.327, 0.6647, 0]], "relaxed_in": "r²SCAN", "before_relaxation": {"source": "a guess, made by putting other elements into another crystal's structure, and relaxing or resizing it with learned potentials", "space_group": "P-1", "cell": {"a": 10.276, "b": 10.32, "c": 10.41, "alpha": 98.92, "beta": 101.31, "gamma": 119.7}, "sites": [["Sr", "2i", 0.0311, 0.7, 0.1504], ["Sr", "2i", 0.0503, 0.7171, 0.8011], ["Sr", "2i", 0.1684, 0.1172, 0.3884], ["Sr", "2i", 0.1989, 0.4932, 0.608], ["Sr", "2i", 0.2788, 0.1513, 0.8021], ["Sr", "2i", 0.3764, 0.4006, 0.1494], ["Sr", "2i", 0.4181, 0.7683, 0.3943], ["Sr", "2i", 0.4662, 0.0625, 0.1697], ["In", "1a", 0, 0, 0], ["In", "1h", 0.5, 0.5, 0.5], ["In", "2i", 0.1806, 0.8404, 0.5316], ["In", "2i", 0.3259, 0.664, 0.0014]]}}, "values": {"formation_energy_eV_per_atom": -0.373, "energy_above_hull_meV_per_atom": 2, "cohesive_energy_eV_per_atom": 2.33, "band_gap_eV": 0.0, "states_at_fermi_level_per_eV_per_atom": 0.21, "unenhanced_sommerfeld_coefficient_mJ_per_K2_per_mol_of_atoms": 0.5, "density_g_per_cm3": 3.86, "volume_Å3_per_atom": 40.89, "magnetic_order": "antiferromagnetic", "kind_of_order_is_decided_in_this_method": true, "net_moment_μB_per_formula_unit": 0.0, "dimensions_of_bonding": 3, "is_polar": false, "nearest_neighbours_Å": {"Sr–In": 3.38}, "neighbours": {"Sr1 and Sr3": "4 In at 3.45 to 4.03 Å and 8 Sr at 3.71 to 4.33 Å", "Sr2": "3 In (1 at 3.48, 1 at 3.53 and 1 at 3.65 Å) and 10 Sr at 3.71 to 4.60 Å", "Sr4": "4 In at 3.45 to 3.93 Å and 7 Sr at 3.85 to 4.08 Å", "Sr5": "3 In (1 at 3.49, 1 at 3.53 and 1 at 3.69 Å) and 9 Sr at 3.73 to 4.43 Å", "Sr6 and Sr7": "4 In at 3.38 to 3.96 Å and 8 Sr at 3.73 to 4.28 Å", "Sr8": "3 In (1 at 3.57, 1 at 3.60 and 1 at 3.91 Å) and 11 Sr at 3.90 to 4.52 Å [1 more In at 4.45 Å]", "In1": "10 Sr at 3.65 to 3.81 Å", "In2": "8 Sr at 3.42 to 3.52 Å [cube]", "In3 and In4": "10 Sr at 3.38 to 4.03 Å"}, "lowest_mixture_of_other_formulas": [{"formula": "Sr28In11", "space_group": "Imm2", "share_of_atoms": 0.967, "formation_energy_eV_per_atom": -0.388, "structure_is_from": "the Materials Project"}, {"formula": "Sr", "share_of_atoms": 0.033}], "energy_above_that_mixture_meV_per_atom": 2}, "notes_on_the_results": {"notes": ["Another structure of this formula, one built by analogy with a form of Yb₈In₃, in space group R-3c, lies 3 meV per atom above the crystal, which counts as a tie, and has nearly the same volume.", "The relaxed crystal is itself among the listed phases, one built by analogy with a form of Eu₈In₃.", "DFT often gives a metal weak moments that the real one lacks, so this one's may not be real.", "Any gap is under 0.05 eV, as the valence and conduction bands touch or nearly do."]}, "run_times": {"relaxation_and_ground_state": ["The learned potential PET-MAD, first guess at the structure, which DFT may not use (22 atoms): 12 s on 4 vCPUs (AMD EPYC).", "r²SCAN single point, 14 runs: from 17 s (22 atoms, 48 k-points, light settings) to 94 s (44 atoms, 32 k-points, spin-polarised, light settings) on 16 vCPUs, summing to 13 min.", "r²SCAN relaxation, 4 runs (spin-polarised): from 2.8 min (22 atoms, 5×5×5 k-mesh, 2 steps) to 5.7 min (44 atoms, 60 k-points, 2 steps) on 16 vCPUs (AMD EPYC), summing to 15 min.", "r²SCAN single point with band energies (44 atoms, 60 k-points, bands at 130 k-points, spin-polarised): 8.1 min on 16 vCPUs (AMD EPYC).", "Together these used 9.6 vCPU-hours."]}}